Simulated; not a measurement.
{"series": "Films of Pd2Si (Fe2P type) with diffuse faces", "what_changes": "the face and the current's direction", "about": "These values are gathered from the members' own records, and the series may have further members that aren't given here. A pair of members is compared in the methods that have both. The methods disagree on it if two put it in opposite orders, each by more than any stated margin, and it's otherwise too close to tell if one is within that margin. Signs are counted likewise. A percentage is null where the mean size is within the margin. Agreement between methods doesn't show that they're right.", "quantities": [{"quantity": "the resistivity at 10 nm and 295 K, in µΩ cm", "methods_and_checks": ["Plane-wave PAW DFT, on perfect crystals, each at its functional's own 0 K lattice. Each film or square line is a flawless single crystal at 295 K, with the bulk's bands, and with walls that are assumed to scatter every electron diffusely. Grain boundaries, liners, surface states and confinement are left out, so the narrowest widths only show that model's limit. It's solved in the relaxation-time approximation, in which each state takes the transport time of the nearest patch of the Fermi surface in the bulk's full Boltzmann solution for scattering by phonons. A mean is over 192 evenly spread orientations, as for long grains in series. This model passed its lab check on elemental metals' films. With diffuse faces the main method differed from 16 measured rises in resistivity of thin single-crystal films, of 6 elemental metals and nearly all from one laboratory, by 39% on average (12 too low), where our limit for passing is 50%, and gave about half of the one magnet's. It differed from 12 less certain values by a factor of 1.5 on average. An earlier study of this model missed a stricter limit on more films. Lines are unchecked. No compound has a firm check. The indices count a conventional cell whose a, b and c are 6.47, 6.47 and 3.50 Å. In r²SCAN, RPBE and r²SCAN with spin–orbit coupling the program warned that its phonons hadn't converged with their meshes."], "members": [{"member": "(0001), with the current along [11-20]", "r²SCAN": 38.9, "PBEsol": 37.5, "RPBE": 41.6, "r²SCAN with spin–orbit coupling": 39.8}, {"member": "(0001), with the current at right angles to [11-20]", "r²SCAN": 38.9, "PBEsol": 37.5, "RPBE": 41.6, "r²SCAN with spin–orbit coupling": 39.8}, {"member": "(10-10), with the current along [0001]", "r²SCAN": 24.6, "PBEsol": 22.7, "RPBE": 26.1, "r²SCAN with spin–orbit coupling": 25.2}, {"member": "(10-10), with the current at right angles to [0001]", "r²SCAN": 33.9, "PBEsol": 32.2, "RPBE": 36.7, "r²SCAN with spin–orbit coupling": 34.8}, {"member": "(11-20), with the current along [0001]", "r²SCAN": 24.9, "PBEsol": 23.0, "RPBE": 26.3, "r²SCAN with spin–orbit coupling": 25.4}, {"member": "(11-20), with the current at right angles to [0001]", "r²SCAN": 35.7, "PBEsol": 34.1, "RPBE": 38.2, "r²SCAN with spin–orbit coupling": 36.5}, {"member": "(10-11), with the current along [-12-10]", "r²SCAN": 37.0, "PBEsol": 35.6, "RPBE": 39.7, "r²SCAN with spin–orbit coupling": 37.9}, {"member": "(10-11), with the current at right angles to [-12-10]", "r²SCAN": 31.7, "PBEsol": 30.2, "RPBE": 34.1, "r²SCAN with spin–orbit coupling": 32.5}], "agreement": {"margin": 0.3, "all methods": {"on_each_member's_sign": {"agree": 8, "disagree": 0}, "on_each_pair's_order": {"agree": 26, "disagree": 0, "too_close_to_tell": 2}}, "PBEsol against r²SCAN": {"on_each_member's_sign": {"agree": 8, "disagree": 0}, "on_each_pair's_order": {"agree": 26, "disagree": 0, "too_close_to_tell": 2}, "mean_difference": -1.6, "mean_absolute_difference_as_percent_of_the_mean_size": 4.8, "mean_absolute_difference_in_changes_between_members_as_percent_of_their_mean_size": 3.7}, "RPBE against r²SCAN": {"on_each_member's_sign": {"agree": 8, "disagree": 0}, "on_each_pair's_order": {"agree": 26, "disagree": 0, "too_close_to_tell": 2}, "mean_difference": 2.34, "mean_absolute_difference_as_percent_of_the_mean_size": 7.0, "mean_absolute_difference_in_changes_between_members_as_percent_of_their_mean_size": 9.0}, "r²SCAN with spin–orbit coupling against r²SCAN": {"on_each_member's_sign": {"agree": 8, "disagree": 0}, "on_each_pair's_order": {"agree": 26, "disagree": 0, "too_close_to_tell": 2}, "mean_difference": 0.787, "mean_absolute_difference_as_percent_of_the_mean_size": 2.4, "mean_absolute_difference_in_changes_between_members_as_percent_of_their_mean_size": 2.5}}}]}